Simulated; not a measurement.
{"formula": "Rb5CuAs2", "space_group": "P6_3/mmc", "property": "band gap", "method": {"name": "HSE06, without phonons or spin–orbit coupling, but for the values that name the coupling", "program": "dft", "known_error": "In our tests on 80 compounds of Cu or Ag, HSE06 missed the measured gap by 0.35 eV on average, and was usually too narrow."}, "structure": {"cell": {"a": 5.942, "c": 19.137}, "sites": [["Rb", "2c", "1/3", "2/3", 0.25], ["Rb", "4e", 0, 0, 0.1494], ["Rb", "4f", "1/3", "2/3", 0.05], ["Cu", "2d", "1/3", "2/3", 0.75], ["As", "4f", "1/3", "2/3", 0.6294]], "relaxed_in": "r²SCAN+rVV10", "starting_structure": "a calculated one, made by putting other elements into a structure from the Materials Project or the Crystallography Open Database and relaxing it with the learned potential PET-OMat"}, "values": {"band_gap_eV": 0.69, "gap_type": "indirect", "valence_top_at": "M", "conduction_bottom_at": "Γ", "least_direct_gap_eV": 0.9, "least_direct_gap_at": "Γ", "band_gap_with_spin_orbit_eV": 0.69}, "ground_state": {"method": "r²SCAN+rVV10", "program": "dft", "energy_above_hull_meV_per_atom": 7, "band_gap_eV": 0.3, "magnetic_order": "none"}, "notes_on_the_results": {"notes": ["Spin–orbit coupling doesn't change the gap in r²SCAN on this structure, and so is taken not to change HSE06's.", "The remaining notes are on the crystal's structure and ground state.", "The crystal lies 7 meV per atom above another structure of this formula, one from Alexandria in space group R-3m."]}, "run_times": {"this_property": ["HSE06 single point with band energies (16 atoms, 50 k-points, bands at 4 k-points): 43 s on 32 vCPUs (Intel Xeon).", "r²SCAN single point, 2 runs (16 atoms): 23 s (32 k-points) and 39 s (98 k-points) on 4 vCPUs (Intel Xeon).", "r²SCAN single point with band energies, 2 runs (16 atoms, 54 k-points): 10 s (bands at 18 k-points) and 18 s (bands at 45 k-points) on 16 vCPUs (Intel Xeon).", "r²SCAN single point with band energies (16 atoms, 54 k-points, bands at 10 k-points): 41 s on 4 vCPUs (Intel Xeon).", "r²SCAN+SOC single point with band energies (16 atoms, 50 k-points, with a search for the band edges over many further k-points): 25 s on 16 vCPUs (Intel Xeon).", "Together these used 44 vCPU-minutes.", "Of these, the runs added for a study of the band edges with spin–orbit coupling (methods run: r²SCAN, r²SCAN+SOC) used 21 vCPU-minutes.", "A calculation may also rest on runs that weren't added for it."]}}